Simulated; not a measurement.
{"formula": "La3Ni3Ge2", "space_group": "Cmcm", "property": "electric field gradients and quadrupole couplings", "method": {"name": "r²SCAN", "program": "our DFT code", "known_error": "In our tests on 74 crystals, 83 quadrupole couplings of various elements lay typically 10% from the measured ones, and within 25% four times in five, though small ones can be far off."}, "notes": ["The gradients are for atoms at rest. Vzz is the tensor's principal value of largest size. A coupling is the size of eQVzz/h, for the isotope's tabulated quadrupole moment Q (Stone, IAEA, INDC(NDS)-0833, 2021). A site's number counts its element's sites in the structure's order."], "caution": "Some of these results are doubtful; see the notes after them.", "structure": {"cell": {"a": 4.235, "b": 10.332, "c": 16.224}, "sites": [["La", "4c", 0, 0.0391, 0.25], ["La", "8f", 0, 0.355, 0.078], ["Ni", "4c", 0, 0.7518, 0.25], ["Ni", "8f", 0, 0.0696, 0.0603], ["Ge", "8f", 0, 0.356, 0.6212]], "relaxed_in": "r²SCAN", "starting_structure": "a calculated one from the Alexandria database"}, "values": {"sites": {"La1": {"Vzz_1e21_V_per_m2": 13.0, "asymmetry": 0.68, "Vzz_axis": "along b (towards a neighbouring Ni)", "isotope": "139La", "quadrupole_coupling_size_MHz": 65.0, "highest_NQR_line_MHz": 13.3}, "La2": {"Vzz_1e21_V_per_m2": 7.32, "asymmetry": 0.8, "Vzz_axis": "at 61° to its shortest bond (to Ni)", "isotope": "139La", "quadrupole_coupling_size_MHz": 36.5, "highest_NQR_line_MHz": 7.28}, "Ni1": {"Vzz_1e21_V_per_m2": -4.71, "asymmetry": 0.22, "isotope": "61Ni", "quadrupole_coupling_size_MHz": 18.4, "highest_NQR_line_MHz": 9.3}, "Ni2": {"Vzz_1e21_V_per_m2": 6.13, "asymmetry": 0.54, "isotope": "61Ni", "quadrupole_coupling_size_MHz": 24.0, "highest_NQR_line_MHz": 12.6}, "Ge": {"Vzz_1e21_V_per_m2": -2.22, "asymmetry": 0.38, "isotope": "73Ge", "quadrupole_coupling_size_MHz": 10.5, "highest_NQR_line_MHz": 1.73}}}, "ground_state": {"method": "r²SCAN", "program": "our DFT code", "energy_above_hull_meV_per_atom": 89, "magnetic_order": "none"}, "notes_on_the_results": {"notes": ["The gradient at Ni1 and Ni2 is less sure than the known error says. In our repeats of gradients over 0.3 × 10²¹ V/m² that passed our other checks, our DFT code's and VASP's sizes differed by over a quarter at 17 of 48 sites of Ni and 12 of 44 of Ir, against 4% of all others.", "At Ni1, Ni2 and Ge, a coarser mesh of k-points may change the gradient by up to a quarter, or by 0.04 × 10²¹ V/m² where it is small.", "Where the asymmetry is near 1, Vzz's sign and axis say little."]}, "run_times": {"this_property": ["Our DFT code, r²SCAN single point with electric field gradients, 2 runs (16 atoms): 21 s (288 k-points) and 51 s (576 k-points) on 16 vCPUs (Intel Xeon)."]}}